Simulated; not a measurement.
{"formula": "Mg4IrPd3", "space_group": "P4/mmm", "property": "electric field gradients and quadrupole couplings", "method": {"name": "r²SCAN", "program": "our DFT code", "known_error": "These runs use's own PAW data, which differ from the ground state's."}, "notes": ["The gradients are for atoms at rest. Vzz is the tensor's principal value of largest size. A coupling is the size of eQVzz/h, for the isotope's tabulated quadrupole moment Q (Stone, IAEA, INDC(NDS)-0833, 2021). A site's number counts its element's sites in the structure's order.", "Spin–orbit coupling is left out, which can move the gradients at and beside Ir. In our tests it moved some heavy elements' by next to nothing, and Bi's in Bi₂Se₃ by over half."], "caution": "Some of these results are doubtful; see the notes after them.", "structure": {"cell": {"a": 3.164, "c": 12.309}, "sites": [["Mg", "2g", 0, 0, 0.1189], ["Mg", "2g", 0, 0, 0.3735], ["Ir", "1c", 0.5, 0.5, 0], ["Pd", "1d", 0.5, 0.5, 0.5], ["Pd", "2h", 0.5, 0.5, 0.2493]], "relaxed_in": "r²SCAN", "starting_structure": "a calculated one from the Alexandria database"}, "values": {"sites": {"Mg1": {"Vzz_1e21_V_per_m2": 0.32, "asymmetry": 0.0, "isotope": "25Mg", "quadrupole_coupling_size_MHz": 1.52, "highest_NQR_line_MHz": 0.455}, "Mg2": {"Vzz_1e21_V_per_m2": 0.33, "asymmetry": 0.0, "isotope": "25Mg", "quadrupole_coupling_size_MHz": 1.57, "highest_NQR_line_MHz": 0.472}, "Ir": {"Vzz_1e21_V_per_m2": 7.81, "asymmetry": 0.0, "Vzz_axis": "along c", "isotope": "191Ir", "quadrupole_coupling_size_MHz": 154, "highest_NQR_line_MHz": 77.1}, "Pd1": {"Vzz_1e21_V_per_m2": -2.11, "asymmetry": 0.0, "isotope": "105Pd", "quadrupole_coupling_size_MHz": 33.7, "highest_NQR_line_MHz": 10.1}, "Pd2": {"Vzz_1e21_V_per_m2": -2.84, "asymmetry": 0.0, "isotope": "105Pd", "quadrupole_coupling_size_MHz": 45.3, "highest_NQR_line_MHz": 13.6}}}, "ground_state": {"method": "r²SCAN", "program": "our DFT code", "energy_above_hull_meV_per_atom": 8, "magnetic_order": "none"}, "notes_on_the_results": {"notes": ["By Löwdin's projections in our DFT code, Ir's d orbitals hold 8.66 electrons, and dxy + dx²−y² − (dxz + dyz)/2 − dz² is −0.06, with z along the axis of Vzz. These counts move charge from anions to cations, so they compare only between sites with like neighbours, and to about 0.03 electron. A positive imbalance makes Vzz more positive, but uneven p orbitals, which aren't counted, often outweigh it.", "The gradient at Pd1 and Pd2 is what is left of large parts that cancel. In our repeats of gradients over 0.3 × 10²¹ V/m² that passed our other checks, our DFT code's and VASP's sizes differed by over a quarter at 3 of 36 sites of Pd.", "The gradient at Ir is less sure than the known error says.", "At Mg1, Mg2, Pd1 and Pd2, a coarser mesh of k-points may change the gradient by up to a quarter, or by 0.04 × 10²¹ V/m² where it is small.", "The remaining notes are on the crystal's structure and ground state.", "The crystal lies 8 meV per atom above another structure of this formula, one built by analogy with a form of Li₃Mg₄Ir, in space group P4/mmm too but with its atoms arranged differently."]}, "run_times": {"this_property": ["Our DFT code, r²SCAN single point with electric field gradients (8 atoms, 3,240 k-points): 80 s on 4 vCPUs (Intel Xeon).", "Our DFT code, r²SCAN single point with electric field gradients on a coarser k-mesh as a check (8 atoms, 1,536 k-points): 48 s on 4 vCPUs (Intel Xeon).", "Our DFT code, r²SCAN single point (8 atoms, 726 k-points): 21 s on 4 vCPUs (AMD EPYC).", "Together these used 9.9 vCPU-minutes."]}}